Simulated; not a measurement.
{"series": "on several surfaces: Sb(NMe₂)₃ binds at X–H and loses NMe₂ as HNMe₂", "what_changes": "the surface", "about": "These values are gathered from the members' own records, and the series may have further members that aren't given here. A pair of members is compared in the methods that have both. The methods disagree on it if two put it in opposite orders, each by more than any stated margin, and it's otherwise too close to tell if one is within that margin. Signs are counted likewise. A percentage is null where the mean size is within the margin. Agreement between methods doesn't show that they're right.", "quantities": [{"quantity": "the barrier from the lowest earlier minimum on the surface to the saddle, in eV", "methods_and_checks": [{"for": ["Si(100)-(2×1), with one H on each dimer atom"], "about": "Plane-wave PAW DFT on slabs in the DFT code, with no zero-point terms. A learned potential proposed the structures, r²SCAN+rVV10 converged them, and any other method is a single point on those. This sort of step hasn't been checked against measurements. Where 17 of our saddles' energies from the gas were set against experiments, mostly for small molecules on silicon and metals, r²SCAN+rVV10 was off by 0.38 eV on average (70% of their mean size), and too low in 16. On the same structures the error was 0.30 eV (55%) in rev-vdW-DF2, 0.28 eV (51%) in RPBE. RPBE has no dispersion term, so can put a state that dispersion binds, as it does a large adsorbed molecule, far too high. The methods' agreement is therefore also counted without it."}, {"for": ["hydroxylated monoclinic HfO₂(-111), with 2.3 terminal OH and 2.3 bridging OH per nm²", "hydroxylated α-Al₂O₃(0001), with 15.3 bridging OH per nm²"], "about": "Plane-wave PAW DFT on slabs in the DFT code, with no zero-point terms. A learned potential proposed the structures, r²SCAN+rVV10 converged them, and any other method is a single point on those. This sort of step missed our check against measurements. Against 4 measured apparent activation energies, of silanes with silica's OH and of water with Al–CH₃, with zero-point terms added, r²SCAN+rVV10 was off by 0.27 eV on average (31% of their mean size), and too low in 2. On the same structures the error was 0.26 eV (30%) in HSE06-D3(BJ), 0.28 eV (33%) in rev-vdW-DF2, 0.48 eV (56%) in RPBE. Of 5 differences over 0.3 eV between those cases, r²SCAN+rVV10 had the right sign in 3, and was off by 0.45 eV (55%) on average. One reference was measured in supercritical CO₂, and one is our slope through two measured rates. No barrier of a metal precursor, or on a nitride, was checked. As a rough test of energies, one molecule's ligand exchanges in r²SCAN+rVV10 released this share of a whole cycle's measured heat, which includes the film's condensation: 72% for Al₂O₃. RPBE has no dispersion term, so can put a state that dispersion binds, as it does a large adsorbed molecule, far too high. The methods' agreement is therefore also counted without it."}, {"for": ["α-cristobalite SiO₂(101) with 4.9 single silanols per nm²", "β-Si₃N₄(0001) with 6.0 NH₂ and 6.0 NH per nm²"], "about": "Plane-wave PAW DFT on slabs in the DFT code, with no zero-point terms. A learned potential proposed the structures, r²SCAN+rVV10 converged them, and any other method is a single point on those. This sort of step missed our check against measurements. Against 4 measured apparent activation energies, of silanes with silica's OH and of water with Al–CH₃, with zero-point terms added, r²SCAN+rVV10 was off by 0.27 eV on average (31% of their mean size), and too low in 2. On the same structures the error was 0.26 eV (30%) in HSE06-D3(BJ), 0.28 eV (33%) in rev-vdW-DF2, 0.48 eV (56%) in RPBE. Of 5 differences over 0.3 eV between those cases, r²SCAN+rVV10 had the right sign in 3, and was off by 0.45 eV (55%) on average. One reference was measured in supercritical CO₂, and one is our slope through two measured rates. No barrier of a metal precursor, or on a nitride, was checked. As a rough test of energies, one molecule's ligand exchanges in r²SCAN+rVV10 released this share of a whole cycle's measured heat, which includes the film's condensation: 72% for Al₂O₃. RPBE has no dispersion term, so can put a state that dispersion binds, as it does a large adsorbed molecule, far too high. The methods' agreement is therefore also counted without it. A value “on a cluster” is a hybrid's on the slab, corrected to the named method on a cluster that is cut from it, and so isn't independent of that hybrid's."}], "members": [{"member": "Si(100)-(2×1), with one H on each dimer atom", "note": "Its own record lists a doubt.", "r²SCAN+rVV10": 0.5, "HSE06-D3(BJ)": 0.54, "rev-vdW-DF2": 0.45, "RPBE": 0.56, "ωB97M-V": 0.77}, {"member": "hydroxylated monoclinic HfO₂(-111), with 2.3 terminal OH and 2.3 bridging OH per nm²", "note": "Its own record lists a doubt. It counts from the gas bound at another site.", "r²SCAN+rVV10": 0.34, "HSE06-D3(BJ)": 0.39, "rev-vdW-DF2": 0.29, "RPBE": 0.17, "ωB97M-V": 0.45}, {"member": "hydroxylated α-Al₂O₃(0001), with 15.3 bridging OH per nm²", "note": "Its own record lists a doubt.", "r²SCAN+rVV10": 0.73, "HSE06-D3(BJ)": 0.74, "rev-vdW-DF2": 0.63, "RPBE": 1.05, "ωB97M-V": 0.81}, {"member": "α-cristobalite SiO₂(101) with 4.9 single silanols per nm²", "note": "Its value was withheld."}, {"member": "β-Si₃N₄(0001) with 6.0 NH₂ and 6.0 NH per nm²", "note": "Its own record lists a doubt.", "r²SCAN+rVV10": 0.85, "CCSD(T) on a cluster": 1.02, "HSE06-D3(BJ)": 0.93, "rev-vdW-DF2": 0.79, "RPBE": 1.0, "ωB97M-V": 1.07}], "agreement": {"margin": 0.03, "all methods but RPBE and CCSD(T) on a cluster": {"on_each_member's_sign": {"agree": 4, "disagree": 0}, "on_each_pair's_order": {"agree": 6, "disagree": 0}}, "all methods": {"on_each_member's_sign": {"agree": 4, "disagree": 0}, "on_each_pair's_order": {"agree": 5, "disagree": 1}}, "HSE06-D3(BJ) against r²SCAN+rVV10": {"on_each_member's_sign": {"agree": 4, "disagree": 0}, "on_each_pair's_order": {"agree": 6, "disagree": 0}, "mean_difference": 0.045, "mean_absolute_difference_as_percent_of_the_mean_size": 7.4, "mean_absolute_difference_in_changes_between_members_as_percent_of_their_mean_size": 12.5}, "rev-vdW-DF2 against r²SCAN+rVV10": {"on_each_member's_sign": {"agree": 4, "disagree": 0}, "on_each_pair's_order": {"agree": 6, "disagree": 0}, "mean_difference": -0.065, "mean_absolute_difference_as_percent_of_the_mean_size": 10.7, "mean_absolute_difference_in_changes_between_members_as_percent_of_their_mean_size": 9.1}, "ωB97M-V against r²SCAN+rVV10": {"on_each_member's_sign": {"agree": 4, "disagree": 0}, "on_each_pair's_order": {"agree": 6, "disagree": 0}, "mean_difference": 0.17, "mean_absolute_difference_as_percent_of_the_mean_size": 28.1, "mean_absolute_difference_in_changes_between_members_as_percent_of_their_mean_size": 38.6}, "RPBE against r²SCAN+rVV10": {"on_each_member's_sign": {"agree": 4, "disagree": 0}, "on_each_pair's_order": {"agree": 5, "disagree": 1}, "mean_difference": 0.09, "mean_absolute_difference_as_percent_of_the_mean_size": 28.9, "mean_absolute_difference_in_changes_between_members_as_percent_of_their_mean_size": 88.6}}}, {"quantity": "the largest rise on the whole way from the reactants to the products, any desorption included, in eV", "methods_and_checks": [{"for": ["Si(100)-(2×1), with one H on each dimer atom"], "about": "Plane-wave PAW DFT on slabs in the DFT code, with no zero-point terms. A learned potential proposed the structures, r²SCAN+rVV10 converged them, and any other method is a single point on those. This sort of step hasn't been checked against measurements. Where 17 of our saddles' energies from the gas were set against experiments, mostly for small molecules on silicon and metals, r²SCAN+rVV10 was off by 0.38 eV on average (70% of their mean size), and too low in 16. On the same structures the error was 0.30 eV (55%) in rev-vdW-DF2, 0.28 eV (51%) in RPBE. RPBE has no dispersion term, so can put a state that dispersion binds, as it does a large adsorbed molecule, far too high. The methods' agreement is therefore also counted without it."}, {"for": ["hydroxylated monoclinic HfO₂(-111), with 2.3 terminal OH and 2.3 bridging OH per nm²", "hydroxylated α-Al₂O₃(0001), with 15.3 bridging OH per nm²"], "about": "Plane-wave PAW DFT on slabs in the DFT code, with no zero-point terms. A learned potential proposed the structures, r²SCAN+rVV10 converged them, and any other method is a single point on those. This sort of step missed our check against measurements. Against 4 measured apparent activation energies, of silanes with silica's OH and of water with Al–CH₃, with zero-point terms added, r²SCAN+rVV10 was off by 0.27 eV on average (31% of their mean size), and too low in 2. On the same structures the error was 0.26 eV (30%) in HSE06-D3(BJ), 0.28 eV (33%) in rev-vdW-DF2, 0.48 eV (56%) in RPBE. Of 5 differences over 0.3 eV between those cases, r²SCAN+rVV10 had the right sign in 3, and was off by 0.45 eV (55%) on average. One reference was measured in supercritical CO₂, and one is our slope through two measured rates. No barrier of a metal precursor, or on a nitride, was checked. As a rough test of energies, one molecule's ligand exchanges in r²SCAN+rVV10 released this share of a whole cycle's measured heat, which includes the film's condensation: 72% for Al₂O₃. RPBE has no dispersion term, so can put a state that dispersion binds, as it does a large adsorbed molecule, far too high. The methods' agreement is therefore also counted without it."}, {"for": ["α-cristobalite SiO₂(101) with 4.9 single silanols per nm²", "β-Si₃N₄(0001) with 6.0 NH₂ and 6.0 NH per nm²"], "about": "Plane-wave PAW DFT on slabs in the DFT code, with no zero-point terms. A learned potential proposed the structures, r²SCAN+rVV10 converged them, and any other method is a single point on those. This sort of step missed our check against measurements. Against 4 measured apparent activation energies, of silanes with silica's OH and of water with Al–CH₃, with zero-point terms added, r²SCAN+rVV10 was off by 0.27 eV on average (31% of their mean size), and too low in 2. On the same structures the error was 0.26 eV (30%) in HSE06-D3(BJ), 0.28 eV (33%) in rev-vdW-DF2, 0.48 eV (56%) in RPBE. Of 5 differences over 0.3 eV between those cases, r²SCAN+rVV10 had the right sign in 3, and was off by 0.45 eV (55%) on average. One reference was measured in supercritical CO₂, and one is our slope through two measured rates. No barrier of a metal precursor, or on a nitride, was checked. As a rough test of energies, one molecule's ligand exchanges in r²SCAN+rVV10 released this share of a whole cycle's measured heat, which includes the film's condensation: 72% for Al₂O₃. RPBE has no dispersion term, so can put a state that dispersion binds, as it does a large adsorbed molecule, far too high. The methods' agreement is therefore also counted without it. A value “on a cluster” is a hybrid's on the slab, corrected to the named method on a cluster that is cut from it, and so isn't independent of that hybrid's."}], "members": [{"member": "Si(100)-(2×1), with one H on each dimer atom", "note": "Its own record lists a doubt.", "r²SCAN+rVV10": 0.5, "HSE06-D3(BJ)": 0.54, "rev-vdW-DF2": 0.45, "RPBE": 1.16, "ωB97M-V": 0.77}, {"member": "hydroxylated monoclinic HfO₂(-111), with 2.3 terminal OH and 2.3 bridging OH per nm²", "note": "Its own record lists a doubt. It counts from the gas bound at another site.", "r²SCAN+rVV10": 0.34, "HSE06-D3(BJ)": 0.39, "rev-vdW-DF2": 0.29, "RPBE": 0.61, "ωB97M-V": 0.45}, {"member": "hydroxylated α-Al₂O₃(0001), with 15.3 bridging OH per nm²", "note": "Its own record lists a doubt.", "r²SCAN+rVV10": 0.73, "HSE06-D3(BJ)": 0.74, "rev-vdW-DF2": 0.63, "RPBE": 1.56, "ωB97M-V": 0.81}, {"member": "α-cristobalite SiO₂(101) with 4.9 single silanols per nm²", "note": "Its value was withheld."}, {"member": "β-Si₃N₄(0001) with 6.0 NH₂ and 6.0 NH per nm²", "note": "Its own record lists a doubt.", "r²SCAN+rVV10": 0.85, "CCSD(T) on a cluster": 1.02, "HSE06-D3(BJ)": 0.93, "rev-vdW-DF2": 0.79, "RPBE": 1.58, "ωB97M-V": 1.07}], "agreement": {"margin": 0.03, "all methods but RPBE and CCSD(T) on a cluster": {"on_each_member's_sign": {"agree": 4, "disagree": 0}, "on_each_pair's_order": {"agree": 6, "disagree": 0}}, "all methods": {"on_each_member's_sign": {"agree": 4, "disagree": 0}, "on_each_pair's_order": {"agree": 5, "disagree": 0, "too_close_to_tell": 1}}, "HSE06-D3(BJ) against r²SCAN+rVV10": {"on_each_member's_sign": {"agree": 4, "disagree": 0}, "on_each_pair's_order": {"agree": 6, "disagree": 0}, "mean_difference": 0.045, "mean_absolute_difference_as_percent_of_the_mean_size": 7.4, "mean_absolute_difference_in_changes_between_members_as_percent_of_their_mean_size": 12.5}, "rev-vdW-DF2 against r²SCAN+rVV10": {"on_each_member's_sign": {"agree": 4, "disagree": 0}, "on_each_pair's_order": {"agree": 6, "disagree": 0}, "mean_difference": -0.065, "mean_absolute_difference_as_percent_of_the_mean_size": 10.7, "mean_absolute_difference_in_changes_between_members_as_percent_of_their_mean_size": 9.1}, "ωB97M-V against r²SCAN+rVV10": {"on_each_member's_sign": {"agree": 4, "disagree": 0}, "on_each_pair's_order": {"agree": 6, "disagree": 0}, "mean_difference": 0.17, "mean_absolute_difference_as_percent_of_the_mean_size": 28.1, "mean_absolute_difference_in_changes_between_members_as_percent_of_their_mean_size": 38.6}, "RPBE against r²SCAN+rVV10": {"on_each_member's_sign": {"agree": 4, "disagree": 0}, "on_each_pair's_order": {"agree": 5, "disagree": 0, "too_close_to_tell": 1}, "mean_difference": 0.623, "mean_absolute_difference_as_percent_of_the_mean_size": 102.9, "mean_absolute_difference_in_changes_between_members_as_percent_of_their_mean_size": 99.4}}}, {"quantity": "the saddle's energy from the gas, in eV", "methods_and_checks": [{"for": ["Si(100)-(2×1), with one H on each dimer atom"], "about": "Plane-wave PAW DFT on slabs in the DFT code, with no zero-point terms. A learned potential proposed the structures, r²SCAN+rVV10 converged them, and any other method is a single point on those. This sort of step hasn't been checked against measurements. Where 17 of our saddles' energies from the gas were set against experiments, mostly for small molecules on silicon and metals, r²SCAN+rVV10 was off by 0.38 eV on average (70% of their mean size), and too low in 16. On the same structures the error was 0.30 eV (55%) in rev-vdW-DF2, 0.28 eV (51%) in RPBE. RPBE has no dispersion term, so can put a state that dispersion binds, as it does a large adsorbed molecule, far too high. The methods' agreement is therefore also counted without it."}, {"for": ["hydroxylated monoclinic HfO₂(-111), with 2.3 terminal OH and 2.3 bridging OH per nm²", "hydroxylated α-Al₂O₃(0001), with 15.3 bridging OH per nm²"], "about": "Plane-wave PAW DFT on slabs in the DFT code, with no zero-point terms. A learned potential proposed the structures, r²SCAN+rVV10 converged them, and any other method is a single point on those. This sort of step missed our check against measurements. Against 4 measured apparent activation energies, of silanes with silica's OH and of water with Al–CH₃, with zero-point terms added, r²SCAN+rVV10 was off by 0.27 eV on average (31% of their mean size), and too low in 2. On the same structures the error was 0.26 eV (30%) in HSE06-D3(BJ), 0.28 eV (33%) in rev-vdW-DF2, 0.48 eV (56%) in RPBE. Of 5 differences over 0.3 eV between those cases, r²SCAN+rVV10 had the right sign in 3, and was off by 0.45 eV (55%) on average. One reference was measured in supercritical CO₂, and one is our slope through two measured rates. No barrier of a metal precursor, or on a nitride, was checked. As a rough test of energies, one molecule's ligand exchanges in r²SCAN+rVV10 released this share of a whole cycle's measured heat, which includes the film's condensation: 72% for Al₂O₃. RPBE has no dispersion term, so can put a state that dispersion binds, as it does a large adsorbed molecule, far too high. The methods' agreement is therefore also counted without it."}, {"for": ["α-cristobalite SiO₂(101) with 4.9 single silanols per nm²", "β-Si₃N₄(0001) with 6.0 NH₂ and 6.0 NH per nm²"], "about": "Plane-wave PAW DFT on slabs in the DFT code, with no zero-point terms. A learned potential proposed the structures, r²SCAN+rVV10 converged them, and any other method is a single point on those. This sort of step missed our check against measurements. Against 4 measured apparent activation energies, of silanes with silica's OH and of water with Al–CH₃, with zero-point terms added, r²SCAN+rVV10 was off by 0.27 eV on average (31% of their mean size), and too low in 2. On the same structures the error was 0.26 eV (30%) in HSE06-D3(BJ), 0.28 eV (33%) in rev-vdW-DF2, 0.48 eV (56%) in RPBE. Of 5 differences over 0.3 eV between those cases, r²SCAN+rVV10 had the right sign in 3, and was off by 0.45 eV (55%) on average. One reference was measured in supercritical CO₂, and one is our slope through two measured rates. No barrier of a metal precursor, or on a nitride, was checked. As a rough test of energies, one molecule's ligand exchanges in r²SCAN+rVV10 released this share of a whole cycle's measured heat, which includes the film's condensation: 72% for Al₂O₃. RPBE has no dispersion term, so can put a state that dispersion binds, as it does a large adsorbed molecule, far too high. The methods' agreement is therefore also counted without it. A value “on a cluster” is a hybrid's on the slab, corrected to the named method on a cluster that is cut from it, and so isn't independent of that hybrid's."}], "members": [{"member": "Si(100)-(2×1), with one H on each dimer atom", "note": "Its own record lists a doubt.", "r²SCAN+rVV10": -0.11, "HSE06-D3(BJ)": -0.3, "rev-vdW-DF2": -0.13, "RPBE": 1.16, "ωB97M-V": -0.01}, {"member": "hydroxylated monoclinic HfO₂(-111), with 2.3 terminal OH and 2.3 bridging OH per nm²", "note": "Its own record lists a doubt.", "r²SCAN+rVV10": -1.42, "HSE06-D3(BJ)": -1.55, "rev-vdW-DF2": -1.19, "RPBE": 0.61, "ωB97M-V": -1.38}, {"member": "hydroxylated α-Al₂O₃(0001), with 15.3 bridging OH per nm²", "note": "Its own record lists a doubt.", "r²SCAN+rVV10": -0.12, "HSE06-D3(BJ)": -0.26, "rev-vdW-DF2": -0.11, "RPBE": 1.56, "ωB97M-V": -0.14}, {"member": "α-cristobalite SiO₂(101) with 4.9 single silanols per nm²", "note": "Its own record lists a doubt.", "r²SCAN+rVV10": -0.92, "CCSD(T) on a cluster": -0.85, "HSE06-D3(BJ)": -0.93, "rev-vdW-DF2": -0.88, "RPBE": -0.05, "ωB97M-V": -0.82}, {"member": "β-Si₃N₄(0001) with 6.0 NH₂ and 6.0 NH per nm²", "note": "Its own record lists a doubt.", "r²SCAN+rVV10": 0.2, "CCSD(T) on a cluster": 0.3, "HSE06-D3(BJ)": 0.12, "rev-vdW-DF2": 0.25, "RPBE": 1.58, "ωB97M-V": 0.33}], "agreement": {"margin": 0.03, "all methods but RPBE and CCSD(T) on a cluster": {"on_each_member's_sign": {"agree": 4, "disagree": 0, "too_close_to_tell": 1}, "on_each_pair's_order": {"agree": 9, "disagree": 1}}, "all methods": {"on_each_member's_sign": {"agree": 2, "disagree": 3}, "on_each_pair's_order": {"agree": 7, "disagree": 2, "too_close_to_tell": 1}}, "HSE06-D3(BJ) against r²SCAN+rVV10": {"on_each_member's_sign": {"agree": 5, "disagree": 0}, "on_each_pair's_order": {"agree": 9, "disagree": 0, "too_close_to_tell": 1}, "mean_difference": -0.11, "mean_absolute_difference_as_percent_of_the_mean_size": 19.9, "mean_absolute_difference_in_changes_between_members_as_percent_of_their_mean_size": 10.4}, "rev-vdW-DF2 against r²SCAN+rVV10": {"on_each_member's_sign": {"agree": 5, "disagree": 0}, "on_each_pair's_order": {"agree": 9, "disagree": 0, "too_close_to_tell": 1}, "mean_difference": 0.062, "mean_absolute_difference_as_percent_of_the_mean_size": 12.6, "mean_absolute_difference_in_changes_between_members_as_percent_of_their_mean_size": 13.3}, "ωB97M-V against r²SCAN+rVV10": {"on_each_member's_sign": {"agree": 4, "disagree": 0, "too_close_to_tell": 1}, "on_each_pair's_order": {"agree": 9, "disagree": 0, "too_close_to_tell": 1}, "mean_difference": 0.07, "mean_absolute_difference_as_percent_of_the_mean_size": 14.1, "mean_absolute_difference_in_changes_between_members_as_percent_of_their_mean_size": 8.9}, "RPBE against r²SCAN+rVV10": {"on_each_member's_sign": {"agree": 2, "disagree": 3}, "on_each_pair's_order": {"agree": 7, "disagree": 1, "too_close_to_tell": 2}, "mean_difference": 1.45, "mean_absolute_difference_as_percent_of_the_mean_size": 261.0, "mean_absolute_difference_in_changes_between_members_as_percent_of_their_mean_size": 67.4}, "CCSD(T) on a cluster against r²SCAN+rVV10": {"on_each_member's_sign": {"agree": 2, "disagree": 0}, "on_each_pair's_order": {"agree": 1, "disagree": 0}, "mean_difference": 0.085, "mean_absolute_difference_as_percent_of_the_mean_size": 15.2, "mean_absolute_difference_in_changes_between_members_as_percent_of_their_mean_size": 2.7}}}, {"quantity": "the adsorption energy, in eV", "methods_and_checks": [{"for": ["Si(100)-(2×1), with one H on each dimer atom"], "about": "Plane-wave PAW DFT on slabs in the DFT code, with no zero-point terms. A learned potential proposed the structures, r²SCAN+rVV10 converged them, and any other method is a single point on those. This sort of step hasn't been checked against measurements. Where 17 of our saddles' energies from the gas were set against experiments, mostly for small molecules on silicon and metals, r²SCAN+rVV10 was off by 0.38 eV on average (70% of their mean size), and too low in 16. On the same structures the error was 0.30 eV (55%) in rev-vdW-DF2, 0.28 eV (51%) in RPBE. RPBE has no dispersion term, so can put a state that dispersion binds, as it does a large adsorbed molecule, far too high. The methods' agreement is therefore also counted without it."}, {"for": ["hydroxylated monoclinic HfO₂(-111), with 2.3 terminal OH and 2.3 bridging OH per nm²", "hydroxylated α-Al₂O₃(0001), with 15.3 bridging OH per nm²"], "about": "Plane-wave PAW DFT on slabs in the DFT code, with no zero-point terms. A learned potential proposed the structures, r²SCAN+rVV10 converged them, and any other method is a single point on those. This sort of step missed our check against measurements. Against 4 measured apparent activation energies, of silanes with silica's OH and of water with Al–CH₃, with zero-point terms added, r²SCAN+rVV10 was off by 0.27 eV on average (31% of their mean size), and too low in 2. On the same structures the error was 0.26 eV (30%) in HSE06-D3(BJ), 0.28 eV (33%) in rev-vdW-DF2, 0.48 eV (56%) in RPBE. Of 5 differences over 0.3 eV between those cases, r²SCAN+rVV10 had the right sign in 3, and was off by 0.45 eV (55%) on average. One reference was measured in supercritical CO₂, and one is our slope through two measured rates. No barrier of a metal precursor, or on a nitride, was checked. As a rough test of energies, one molecule's ligand exchanges in r²SCAN+rVV10 released this share of a whole cycle's measured heat, which includes the film's condensation: 72% for Al₂O₃. RPBE has no dispersion term, so can put a state that dispersion binds, as it does a large adsorbed molecule, far too high. The methods' agreement is therefore also counted without it."}, {"for": ["α-cristobalite SiO₂(101) with 4.9 single silanols per nm²", "β-Si₃N₄(0001) with 6.0 NH₂ and 6.0 NH per nm²"], "about": "Plane-wave PAW DFT on slabs in the DFT code, with no zero-point terms. A learned potential proposed the structures, r²SCAN+rVV10 converged them, and any other method is a single point on those. This sort of step missed our check against measurements. Against 4 measured apparent activation energies, of silanes with silica's OH and of water with Al–CH₃, with zero-point terms added, r²SCAN+rVV10 was off by 0.27 eV on average (31% of their mean size), and too low in 2. On the same structures the error was 0.26 eV (30%) in HSE06-D3(BJ), 0.28 eV (33%) in rev-vdW-DF2, 0.48 eV (56%) in RPBE. Of 5 differences over 0.3 eV between those cases, r²SCAN+rVV10 had the right sign in 3, and was off by 0.45 eV (55%) on average. One reference was measured in supercritical CO₂, and one is our slope through two measured rates. No barrier of a metal precursor, or on a nitride, was checked. As a rough test of energies, one molecule's ligand exchanges in r²SCAN+rVV10 released this share of a whole cycle's measured heat, which includes the film's condensation: 72% for Al₂O₃. RPBE has no dispersion term, so can put a state that dispersion binds, as it does a large adsorbed molecule, far too high. The methods' agreement is therefore also counted without it. A value “on a cluster” is a hybrid's on the slab, corrected to the named method on a cluster that is cut from it, and so isn't independent of that hybrid's."}], "members": [{"member": "Si(100)-(2×1), with one H on each dimer atom", "note": "Its own record lists a doubt.", "r²SCAN+rVV10": -0.61, "HSE06-D3(BJ)": -0.83, "rev-vdW-DF2": -0.57, "RPBE": 0.6, "ωB97M-V": -0.79}, {"member": "hydroxylated monoclinic HfO₂(-111), with 2.3 terminal OH and 2.3 bridging OH per nm²", "note": "Its own record lists a doubt.", "r²SCAN+rVV10": -1.75, "HSE06-D3(BJ)": -1.94, "rev-vdW-DF2": -1.48, "RPBE": 0.45, "ωB97M-V": -1.83}, {"member": "hydroxylated α-Al₂O₃(0001), with 15.3 bridging OH per nm²", "note": "Its own record lists a doubt.", "r²SCAN+rVV10": -0.85, "HSE06-D3(BJ)": -1.0, "rev-vdW-DF2": -0.74, "RPBE": 0.51, "ωB97M-V": -0.95}, {"member": "α-cristobalite SiO₂(101) with 4.9 single silanols per nm²", "note": "Its own record lists a doubt.", "r²SCAN+rVV10": -1.06, "CCSD(T) on a cluster": -1.05, "HSE06-D3(BJ)": -1.13, "rev-vdW-DF2": -0.97, "RPBE": 0.13, "ωB97M-V": -1.03}, {"member": "β-Si₃N₄(0001) with 6.0 NH₂ and 6.0 NH per nm²", "note": "Its own record lists a doubt.", "r²SCAN+rVV10": -0.66, "CCSD(T) on a cluster": -0.73, "HSE06-D3(BJ)": -0.81, "rev-vdW-DF2": -0.53, "RPBE": 0.57, "ωB97M-V": -0.74}], "agreement": {"margin": 0.03, "all methods but RPBE and CCSD(T) on a cluster": {"on_each_member's_sign": {"agree": 5, "disagree": 0}, "on_each_pair's_order": {"agree": 9, "disagree": 1}}, "all methods": {"on_each_member's_sign": {"agree": 0, "disagree": 5}, "on_each_pair's_order": {"agree": 8, "disagree": 2}}, "HSE06-D3(BJ) against r²SCAN+rVV10": {"on_each_member's_sign": {"agree": 5, "disagree": 0}, "on_each_pair's_order": {"agree": 9, "disagree": 0, "too_close_to_tell": 1}, "mean_difference": -0.156, "mean_absolute_difference_as_percent_of_the_mean_size": 15.8, "mean_absolute_difference_in_changes_between_members_as_percent_of_their_mean_size": 12.7}, "rev-vdW-DF2 against r²SCAN+rVV10": {"on_each_member's_sign": {"agree": 5, "disagree": 0}, "on_each_pair's_order": {"agree": 9, "disagree": 1}, "mean_difference": 0.128, "mean_absolute_difference_as_percent_of_the_mean_size": 13.0, "mean_absolute_difference_in_changes_between_members_as_percent_of_their_mean_size": 18.7}, "ωB97M-V against r²SCAN+rVV10": {"on_each_member's_sign": {"agree": 5, "disagree": 0}, "on_each_pair's_order": {"agree": 9, "disagree": 1}, "mean_difference": -0.082, "mean_absolute_difference_as_percent_of_the_mean_size": 9.5, "mean_absolute_difference_in_changes_between_members_as_percent_of_their_mean_size": 16.4}, "RPBE against r²SCAN+rVV10": {"on_each_member's_sign": {"agree": 0, "disagree": 5}, "on_each_pair's_order": {"agree": 8, "disagree": 1, "too_close_to_tell": 1}, "mean_difference": 1.44, "mean_absolute_difference_as_percent_of_the_mean_size": 145.8, "mean_absolute_difference_in_changes_between_members_as_percent_of_their_mean_size": 81.0}, "CCSD(T) on a cluster against r²SCAN+rVV10": {"on_each_member's_sign": {"agree": 2, "disagree": 0}, "on_each_pair's_order": {"agree": 1, "disagree": 0}, "mean_difference": -0.03, "mean_absolute_difference_as_percent_of_the_mean_size": 4.7, "mean_absolute_difference_in_changes_between_members_as_percent_of_their_mean_size": 20.0}}}, {"quantity": "the reaction energy, in eV", "methods_and_checks": [{"for": ["Si(100)-(2×1), with one H on each dimer atom"], "about": "Plane-wave PAW DFT on slabs in the DFT code, with no zero-point terms. A learned potential proposed the structures, r²SCAN+rVV10 converged them, and any other method is a single point on those. This sort of step hasn't been checked against measurements. Where 17 of our saddles' energies from the gas were set against experiments, mostly for small molecules on silicon and metals, r²SCAN+rVV10 was off by 0.38 eV on average (70% of their mean size), and too low in 16. On the same structures the error was 0.30 eV (55%) in rev-vdW-DF2, 0.28 eV (51%) in RPBE. RPBE has no dispersion term, so can put a state that dispersion binds, as it does a large adsorbed molecule, far too high. The methods' agreement is therefore also counted without it."}, {"for": ["hydroxylated monoclinic HfO₂(-111), with 2.3 terminal OH and 2.3 bridging OH per nm²", "hydroxylated α-Al₂O₃(0001), with 15.3 bridging OH per nm²"], "about": "Plane-wave PAW DFT on slabs in the DFT code, with no zero-point terms. A learned potential proposed the structures, r²SCAN+rVV10 converged them, and any other method is a single point on those. This sort of step missed our check against measurements. Against 4 measured apparent activation energies, of silanes with silica's OH and of water with Al–CH₃, with zero-point terms added, r²SCAN+rVV10 was off by 0.27 eV on average (31% of their mean size), and too low in 2. On the same structures the error was 0.26 eV (30%) in HSE06-D3(BJ), 0.28 eV (33%) in rev-vdW-DF2, 0.48 eV (56%) in RPBE. Of 5 differences over 0.3 eV between those cases, r²SCAN+rVV10 had the right sign in 3, and was off by 0.45 eV (55%) on average. One reference was measured in supercritical CO₂, and one is our slope through two measured rates. No barrier of a metal precursor, or on a nitride, was checked. As a rough test of energies, one molecule's ligand exchanges in r²SCAN+rVV10 released this share of a whole cycle's measured heat, which includes the film's condensation: 72% for Al₂O₃. RPBE has no dispersion term, so can put a state that dispersion binds, as it does a large adsorbed molecule, far too high. The methods' agreement is therefore also counted without it."}, {"for": ["α-cristobalite SiO₂(101) with 4.9 single silanols per nm²", "β-Si₃N₄(0001) with 6.0 NH₂ and 6.0 NH per nm²"], "about": "Plane-wave PAW DFT on slabs in the DFT code, with no zero-point terms. A learned potential proposed the structures, r²SCAN+rVV10 converged them, and any other method is a single point on those. This sort of step missed our check against measurements. Against 4 measured apparent activation energies, of silanes with silica's OH and of water with Al–CH₃, with zero-point terms added, r²SCAN+rVV10 was off by 0.27 eV on average (31% of their mean size), and too low in 2. On the same structures the error was 0.26 eV (30%) in HSE06-D3(BJ), 0.28 eV (33%) in rev-vdW-DF2, 0.48 eV (56%) in RPBE. Of 5 differences over 0.3 eV between those cases, r²SCAN+rVV10 had the right sign in 3, and was off by 0.45 eV (55%) on average. One reference was measured in supercritical CO₂, and one is our slope through two measured rates. No barrier of a metal precursor, or on a nitride, was checked. As a rough test of energies, one molecule's ligand exchanges in r²SCAN+rVV10 released this share of a whole cycle's measured heat, which includes the film's condensation: 72% for Al₂O₃. RPBE has no dispersion term, so can put a state that dispersion binds, as it does a large adsorbed molecule, far too high. The methods' agreement is therefore also counted without it. A value “on a cluster” is a hybrid's on the slab, corrected to the named method on a cluster that is cut from it, and so isn't independent of that hybrid's."}], "members": [{"member": "Si(100)-(2×1), with one H on each dimer atom", "note": "Its own record lists a doubt.", "r²SCAN+rVV10": -0.67, "HSE06-D3(BJ)": -1.03, "rev-vdW-DF2": -0.69, "RPBE": -0.19, "ωB97M-V": -0.76}, {"member": "hydroxylated monoclinic HfO₂(-111), with 2.3 terminal OH and 2.3 bridging OH per nm²", "note": "Its own record lists a doubt. In RPBE another of its products lies lower.", "r²SCAN+rVV10": -2.32, "HSE06-D3(BJ)": -2.43, "rev-vdW-DF2": -1.98, "RPBE": -0.36, "ωB97M-V": -2.44}, {"member": "hydroxylated α-Al₂O₃(0001), with 15.3 bridging OH per nm²", "note": "Its own record lists a doubt.", "r²SCAN+rVV10": -1.07, "HSE06-D3(BJ)": -1.31, "rev-vdW-DF2": -1.0, "RPBE": 0.02, "ωB97M-V": -1.15}, {"member": "α-cristobalite SiO₂(101) with 4.9 single silanols per nm²", "note": "Its own record lists a doubt.", "r²SCAN+rVV10": -1.17, "CCSD(T) on a cluster": -1.14, "HSE06-D3(BJ)": -1.25, "rev-vdW-DF2": -1.1, "RPBE": -0.56, "ωB97M-V": -1.15}, {"member": "β-Si₃N₄(0001) with 6.0 NH₂ and 6.0 NH per nm²", "note": "Its own record lists a doubt.", "r²SCAN+rVV10": -0.57, "HSE06-D3(BJ)": -0.75, "rev-vdW-DF2": -0.48, "RPBE": 0.13, "ωB97M-V": -0.67}], "agreement": {"margin": 0.03, "all methods but RPBE and CCSD(T) on a cluster": {"on_each_member's_sign": {"agree": 5, "disagree": 0}, "on_each_pair's_order": {"agree": 9, "disagree": 1}}, "all methods": {"on_each_member's_sign": {"agree": 3, "disagree": 1, "too_close_to_tell": 1}, "on_each_pair's_order": {"agree": 7, "disagree": 3}}, "HSE06-D3(BJ) against r²SCAN+rVV10": {"on_each_member's_sign": {"agree": 5, "disagree": 0}, "on_each_pair's_order": {"agree": 9, "disagree": 1}, "mean_difference": -0.194, "mean_absolute_difference_as_percent_of_the_mean_size": 16.7, "mean_absolute_difference_in_changes_between_members_as_percent_of_their_mean_size": 17.2}, "rev-vdW-DF2 against r²SCAN+rVV10": {"on_each_member's_sign": {"agree": 5, "disagree": 0}, "on_each_pair's_order": {"agree": 10, "disagree": 0}, "mean_difference": 0.11, "mean_absolute_difference_as_percent_of_the_mean_size": 10.2, "mean_absolute_difference_in_changes_between_members_as_percent_of_their_mean_size": 18.5}, "ωB97M-V against r²SCAN+rVV10": {"on_each_member's_sign": {"agree": 5, "disagree": 0}, "on_each_pair's_order": {"agree": 9, "disagree": 0, "too_close_to_tell": 1}, "mean_difference": -0.074, "mean_absolute_difference_as_percent_of_the_mean_size": 7.1, "mean_absolute_difference_in_changes_between_members_as_percent_of_their_mean_size": 7.5}, "RPBE against r²SCAN+rVV10": {"on_each_member's_sign": {"agree": 3, "disagree": 1, "too_close_to_tell": 1}, "on_each_pair's_order": {"agree": 8, "disagree": 2}, "mean_difference": 0.968, "mean_absolute_difference_as_percent_of_the_mean_size": 83.4, "mean_absolute_difference_in_changes_between_members_as_percent_of_their_mean_size": 86.0}}}]}